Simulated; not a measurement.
{"formula": "GdZn12", "space_group": "I4/mmm", "property": "electric field gradients and quadrupole couplings", "method": {"name": "r²SCAN", "program": "dft", "known_error": "In our tests on 74 crystals, none a known magnet or with a U, 83 quadrupole couplings lay typically 10% from the measured ones, but small ones can be far off, and in four salts with nearly degenerate d orbitals Fe's Mössbauer splittings were mostly 1.6 to 3 times too large."}, "notes": ["The gradients are for atoms at rest. Vzz is the tensor's principal value of largest size. A coupling is the size of eQVzz/h, for the isotope's tabulated quadrupole moment Q (Stone, IAEA, INDC(NDS)-0833, 2021). A site's number counts its element's sites in the structure's order.", "Spin–orbit coupling is left out, which can move the gradients at and beside Gd. In our tests it moved some heavy elements' by next to nothing, and Bi's in Bi₂Se₃ by over half.", "The gradients are those of the magnetic state, whose order, uneven filling of the orbitals or slight distortion can give a site a gradient or an asymmetry that the structure's symmetry forbids. Where it makes a site's atoms differ, the largest is given. An NQR line leaves out the hyperfine field of that order, which would split it.", "The remaining notes are on the crystal's structure and ground state.", "r²SCAN can choose the wrong magnetic order in a metal."], "caution": "Some of these results are doubtful; see the notes after them.", "values": {"sites": {"Gd": {"Vzz_1e21_V_per_m2": null}, "Zn1": {"Vzz_1e21_V_per_m2": -1.52, "asymmetry": 1.0, "isotope": "67Zn", "quadrupole_coupling_size_MHz": 4.48, "highest_NQR_line_MHz": 1.19}, "Zn2": {"Vzz_1e21_V_per_m2": -3.63, "asymmetry": 0.77, "Vzz_axis": "at right angles to c (towards a neighbouring Zn)", "isotope": "67Zn", "quadrupole_coupling_size_MHz": 10.7, "highest_NQR_line_MHz": 2.94}, "Zn3": {"Vzz_1e21_V_per_m2": 1.72, "asymmetry": 0.3, "Vzz_axis": "at right angles to c", "isotope": "67Zn", "quadrupole_coupling_size_MHz": 5.06, "highest_NQR_line_MHz": 1.49}}}, "structure": {"cell": {"a": 8.777, "c": 5.121}, "sites": [["Gd", "2a", 0, 0, 0], ["Zn", "8f", 0.25, 0.25, 0.25], ["Zn", "8i", 0.355, 0, 0], ["Zn", "8j", 0.2809, 0.5, 0]], "relaxed_in": "r²SCAN", "starting_structure": "a calculated one from the Open Quantum Materials Database"}, "ground_state": {"method": "r²SCAN", "program": "dft", "energy_above_hull_meV_per_atom": 6, "magnetic_order": "antiferromagnetic"}, "notes_on_the_results": {"notes": ["In 10²¹ V/m², Vzz comes out as +2.04 (asymmetry 0.00) at Gd. That isn't given as a value, since it changes much with the k-points.", "At Zn1, a coarser mesh of k-points changes the gradient by 6%.", "At Zn3, a coarser mesh of k-points changes the gradient by 8%.", "Where the asymmetry is near 1, Vzz's sign and axis say little."]}, "run_times": {"this_property": ["r²SCAN single point with electric field gradients, 2 runs (26 atoms, spin-polarised): 1.8 min (128 k-points) and 4.3 min (250 k-points) on 16 vCPUs."]}}